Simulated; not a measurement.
{"subject": "Diffusion of one Cu adatom on Ru(0001) with Sn in a quarter of its top layer", "series": ["Adatoms on Ru(0001) with Sn in a quarter of its top layer, in which the adatom changes", "Cu adatoms on Ru(0001), with a solute in a quarter of its top layer, in which the solute changes"], "substrate": "The cell has Ru₆₀Sn₄ and one adatom, in 10.76 × 10.76 Å at 60°, and is 21.9 Å high. It was cut from the hcp crystal (a = 2.691 Å in PBEsol, and r²SCAN+rVV10's c/a of 1.577), with close-packed rows along x, and its lowest 32 atoms are held. The added element's arrangement is a chosen model, p(2×2), and wasn't compared with others, such as mixed, clustered or misfitted ones. The clean slab was relaxed in each semilocal method, also from one random shake, which found nothing lower by over 0.02 eV. No other reconstruction was tried, whatever the real face does.", "method": {"PBEsol": "Plane-wave PAW in the DFT code, with a cutoff of 420 eV (the middle of a smooth one), 3 × 3 k-points centred on Γ, Gaussian smearing of 0.15 eV extrapolated to zero, and a dipole correction. Sites and saddles were run without spin, unless a test of each found a lower magnetic state. Each site and saddle is converged to 0.03 eV/Å on DFT's own forces, and each saddle's DFT curvature along its path is negative or nearly zero, unless a doubt says otherwise. Forces had an SCF tolerance of 1e-6 eV an atom, which is looser than the default. Each energy had the default, and the program's search for lower electronic states. In a magnetic slab that search keeps the order of the slab's moments.", "r²SCAN+rVV10": "Converged in the same way at its own lattice constant (+0.2%), with a cutoff of 450 eV. Its points began at PBEsol's, and it had no search of its own for other sites or paths.", "RPBE": "Converged in the same way at its own lattice constant (+1.6%), with a cutoff of 420 eV. Its points began at PBEsol's, and it had no search of its own for other sites or paths.", "search": "The learned potential PET-MAD-S v1.6.0, corrected to this case's 17 PBEsol points, proposed the structures. From 9 unlike places it found 2 sites and traced 1 path between sites, and 5 exchanges with one surface atom, of which DFT followed the lowest if it came within about 0.6 eV of the hops. Every energy here is DFT's, but which sites a saddle joins, and the stability of each point in other directions, rest on that corrected potential. An exchange that DFT didn't follow can still end far below the adatom's lowest site.", "left_out": "The energies have no zero-point or thermal part, and no spin–orbit coupling. The cell is neutral, and the surface has no defects but those named."}, "known_errors": ["No measurement on a strained, capped, alloyed or partly covered metal was compared. Against 87 measured barriers on flat faces, mostly of metals, r²SCAN+rVV10's median error is 26% (0.08 eV), more often too high than too low, which misses our mark of 20%. Between cases that share an adatom or a substrate and differ by over 0.1 eV, it has the right order in 169 of 186 pairs, with a mean error of 47% of the mean difference. The measurements have errors too, and those of different laboratories sometimes differ severalfold. On the 67 that all three have, the median errors are 25% in r²SCAN+rVV10, 26% in PBEsol and 19% in RPBE.", "Against 26 measured adsorption energies of metal atoms, nearly all on metals, r²SCAN+rVV10's median error is 26% (0.53 eV; always guessing the measured median gives 15%), and it binds too strongly in 21. That misses our mark of 10%.", "A harder search from other starts, begun on another potential, was made for 24 random cases of this sort. It changed none of 31 barriers by over 0.03 eV, and 2 more had a value in only one of the searches. Rearranged structures are only met by chance, and it met one over 0.1 eV below the usual search's lowest in 1 of those cases. In one its lowest site was 1.6 eV (20%) higher.", "In 15 random cases on flat metals, two more layers with a finer k-mesh and more vacuum changed barriers by a mean of 0.01 eV (2% of their mean size) and at most 0.03 eV, and adsorption energies by a mean of 0.04 eV (1% or less of their mean size) and at most 0.14 eV. In 1 case the larger cell gave no barrier. In one more the two cells' lowest sites were unlike structures, 2.8 eV apart.", "In 11 random cases on flat metals, a wider cell changed barriers by a mean of 0.01 eV (3% of their mean size) and at most 0.07 eV, and adsorption energies by a mean of 0.04 eV (1% of their mean size) and at most 0.11 eV. In one more the two cells' lowest sites were unlike structures, 1.1 eV apart."], "meanings": "An adsorption energy is from the clean slab and the free atom, and is negative where the atom binds. A barrier for hopping is the highest saddle on the lowest route that was found from the adatom's lowest site to a copy of it, less that site's energy. A structure counts as rearranged, and not as a site, if an atom of the slab has left its place, or if the adatom lies over 2 Å below where it would touch the slab from above (by covalent radii).", "doubts": ["Some of these results are doubtful; see the notes after them."], "energies_eV": {"barrier for hopping, in the easiest direction": {"PBEsol": 0.6, "r²SCAN+rVV10": 0.578, "RPBE": 0.515}, "adsorption energy": {"PBEsol": -3.384, "r²SCAN+rVV10": -3.347, "RPBE": -2.57}}, "agreement_between_methods": ["The barrier for hopping spans 0.085 eV among these 3 methods, or 15% of their mean size.", "The adsorption energy spans 0.814 eV among these 3 methods, or 26% of their mean size.", "They agree on the sign of each energy that more than one of them gives."], "rates_per_second": {"about": "At 25, 100, 250 and 400 °C, for crossing one copy of that saddle from the site that its barrier counts from, by transition-state theory with no tunnelling or recrossing. Every method takes PBEsol's prefactors, which treat the adatom alone, on a held slab, as a quantum harmonic oscillator. The prefactors haven't been checked against measurements, and an error of 0.1 eV in a barrier changes a rate 49-fold at 25 °C and 5.6-fold at 400 °C.", "hopping, in the easiest direction": {"prefactor": "2.1e12, 2.1e12, 2.1e12, 2.1e12 (from vibrations of 2.3, 2.6 and 5.7 THz at the site, and 2.8 and 5.9 THz across the saddle)", "PBEsol": "1.5e2, 1.7e4, 3.5e6, 6.8e7", "r²SCAN+rVV10": "3.6e2, 3.3e4, 5.7e6, 1.0e8", "RPBE": "4.2e3, 2.3e5, 2.3e7, 2.9e8", "fastest_over_slowest": "27, 14, 6.6, 4.3"}}, "routes_in_PBEsol": {"barrier for hopping, in the easiest direction": "Routes of this height span the whole plane. On the corrected potential one of them has 2 moves, of 3.1 and 3.0 Å, and advances by (5.4, 0.0) Å."}, "sites_and_saddles_in_PBEsol": {"lowest site": {"place": "an fcc hollow (above no atom of the second layer)", "nearest_neighbours_A": "2 Ru at 2.51, 1 Ru at 2.54", "height_over_the_clean_slab's_outermost_atom_A": 1.42, "most_displaced_atom_of_the_slab": "Sn, by 0.10 Å", "adatom's_Bader_charge_e": 0.02, "adatom's_Hirshfeld_moment_muB": 0.0, "change_in_the_work_function_eV": -0.26, "atoms_around_the_adatom_A": "Cu 0.00 0.00 0.00; Ru -1.43 0.71 -1.94; Ru 1.43 0.71 -1.94; Ru 0.00 -1.58 -1.99; Sn 0.00 2.98 -1.41; Sn -2.69 -1.68 -1.42; Sn 2.69 -1.68 -1.42"}, "saddle of the hop": {"energy_over_the_lowest_site_eV": 0.6, "place": "0.5 Å from a bridge", "nearest_neighbours_A": "1 Ru at 2.35, 1 Sn at 2.60", "height_over_the_clean_slab's_outermost_atom_A": 1.59, "most_displaced_atom_of_the_slab": "Sn, by 0.15 Å", "adatom's_Bader_charge_e": 0.03, "adatom's_Hirshfeld_moment_muB": 0.0, "change_in_the_work_function_eV": -0.32, "adatom's_rough_share_of_the_motion_along_the_path": 0.97, "atoms_around_the_adatom_A": "Cu 0.00 0.00 0.00; Ru 0.44 0.64 -2.21; Sn -1.02 -1.75 -1.63; Ru -2.20 0.69 -2.10; Ru 1.71 -1.64 -2.13; Sn 1.71 2.96 -1.57; Ru -0.97 3.03 -2.16; Ru 3.18 0.70 -2.12"}, "other site 1": {"energy_over_the_lowest_site_eV": 0.047, "place": "an hcp hollow (above an atom of the second layer)", "nearest_neighbours_A": "1 Ru at 2.50, 2 Ru at 2.51", "height_over_the_clean_slab's_outermost_atom_A": 1.39, "most_displaced_atom_of_the_slab": "Sn, by 0.09 Å", "adatom's_Bader_charge_e": 0.03, "adatom's_Hirshfeld_moment_muB": 0.0, "change_in_the_work_function_eV": -0.25, "atoms_around_the_adatom_A": "Cu 0.00 0.00 0.00; Ru 1.34 -0.78 -1.95; Ru -0.11 1.60 -1.93; Ru -1.44 -0.71 -1.93; Sn 2.55 1.62 -1.37; Sn -0.14 -3.04 -1.37; Sn -2.82 1.62 -1.42; Ru -0.06 0.03 -4.00"}}, "clean_surface": {"work_function_eV": {"PBEsol": 4.64, "r²SCAN+rVV10": 4.7, "RPBE": 4.37}, "top_layer's_d_band_centre_from_the_Fermi_level_eV": {"PBEsol": {"Ru": -1.47}}, "largest_Hirshfeld_moment_of_an_atom_muB": {"PBEsol": 0.0, "r²SCAN+rVV10": 0.63, "RPBE": 0.0}}, "free_atom": {"moment_muB": {"PBEsol": 1.0, "r²SCAN+rVV10": 1.0, "RPBE": 1.0}}, "notes_on_the_results": {"doubts": ["The clean slab is magnetic in r²SCAN+rVV10 (up to 0.63 μB on an atom), but not in PBEsol and RPBE. That magnetism may be an error of the functional, which its values then carry."]}, "run_times": ["r²SCAN+rVV10 relaxation of a bulk metal in the DFT code (2 atoms): 12 s on 8 vCPUs (AMD EPYC).", "r²SCAN+rVV10 relaxation of a clean slab (64 atoms): 937 s on 16 vCPUs (AMD EPYC).", "PBEsol relaxation of a bulk metal in the DFT code (2 atoms): 8 s on 8 vCPUs (AMD EPYC).", "PBEsol relaxation of a clean slab, 2 runs (64 atoms): 33 to 207 s each on 16 vCPUs (AMD EPYC).", "search for sites and paths on the learned potential PET-MAD-S v1.6.0 (65 atoms): 258 s on 8 vCPUs (Intel Xeon).", "PBEsol single points that steer the search in the DFT code, 2 runs (65 atoms): 101 to 256 s each on 16 vCPUs (AMD EPYC, Intel Xeon).", "search for sites and paths on the learned potential PET-MAD-S v1.6.0, corrected to the DFT points so far, 2 runs (65 atoms): 341 to 526 s each on 8 vCPUs (AMD EPYC).", "PBEsol points that settle a minimum, and its search for lower states, in the DFT code, 2 runs (65 atoms): 271 to 298 s each on 16 vCPUs (AMD EPYC).", "PBEsol points that settle a saddle, and its search for lower states, in the DFT code (65 atoms): 868 s on 16 vCPUs (Intel Xeon).", "PBEsol single point of a clean slab, with the search for lower states, in the DFT code (64 atoms): 202 s on 16 vCPUs (AMD EPYC).", "PBEsol states of a free atom in the DFT code (1 atoms): 11 s on 8 vCPUs (AMD EPYC).", "PBEsol single points for the adatom's vibrations in the DFT code, 2 runs (65 atoms): 157 to 814 s each on 16 vCPUs (AMD EPYC, Intel Xeon).", "r²SCAN+rVV10 single point of a clean slab, with the search for lower states, in the DFT code (64 atoms): 313 s on 16 vCPUs (AMD EPYC).", "r²SCAN+rVV10 states of a free atom in the DFT code (1 atoms): 31 s on 8 vCPUs (AMD EPYC).", "r²SCAN+rVV10 points that settle a minimum, and its search for lower states, in the DFT code, 2 runs (65 atoms): 339 to 451 s each on 16 vCPUs (AMD EPYC).", "r²SCAN+rVV10 points that settle a saddle, and its search for lower states, in the DFT code (65 atoms): 774 s on 16 vCPUs (Intel Xeon).", "RPBE relaxation of a bulk metal in the DFT code (2 atoms): 8 s on 8 vCPUs (AMD EPYC).", "RPBE relaxation of a clean slab, 2 runs (64 atoms): 60 to 237 s each on 16 vCPUs (AMD EPYC).", "RPBE single point of a clean slab, with the search for lower states, in the DFT code (64 atoms): 210 s on 16 vCPUs (AMD EPYC).", "RPBE states of a free atom in the DFT code (1 atoms): 11 s on 8 vCPUs (AMD EPYC).", "RPBE points that settle a minimum, and its search for lower states, in the DFT code, 2 runs (65 atoms): 259 to 292 s each on 16 vCPUs (AMD EPYC).", "RPBE points that settle a saddle, and its search for lower states, in the DFT code (65 atoms): 837 s on 16 vCPUs (Intel Xeon)."]}